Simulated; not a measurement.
{"formula": "CuInNpSe3", "space_group": "Cmcm", "property": "magnetic ordering temperature, exchange couplings and magnons", "method": {"name": "r²SCAN linear response, with a classical Monte Carlo", "program": "The DFT code and UppASD 6.0.2", "known_error": "Our tests had too few crystals with such spins to give its error."}, "notes": ["These values belong to the calculated collinear order, which may well not be the real one, and another order would have others.", "The spins are turned slightly, with all the electrons free to relax, and the energy is mapped on E = −Σ J e·e over pairs of unit vectors, so a positive J favours parallel spins.", "The response is on a k-mesh of 48 points, with 252 empty bands and a smearing of 0.05 eV.", "The Curie–Weiss temperature is much rougher than an ordering temperature, and can have the wrong sign where couplings compete.", "With the same couplings, quantum spins S would have mean-field and Curie–Weiss temperatures (S + 1)/S times as large as these classical ones.", "The remaining notes are on the crystal's structure and ground state.", "A partly filled 5f shell has several states in r²SCAN, and a calculation can end in one that is up to 0.1 eV per atom above the lowest, with another gap and another ranking of the magnetic orders.", "The ground state's moments on neptunium are the spins alone, without the orbital moments that spin–orbit coupling brings. The real moments on neptunium, and their order, may be quite different, or they may vanish.", "r²SCAN puts the filled 5f levels of neptunium too high and the empty ones too low, so the real gap may be much wider than r²SCAN's.", "r²SCAN+rVV10 can choose the wrong magnetic order, or give one to a crystal that really has none."], "caution": "Some of these results are doubtful; see the notes after them.", "values": {"neel_temperature_K": null}, "structure": {"cell": {"a": 4.051, "b": 14.107, "c": 10.592}, "sites": [["Cu", "4c", 0, 0.4656, 0.25], ["In", "4c", 0, 0.7498, 0.25], ["Np", "4a", 0, 0, 0], ["Se", "4c", 0, 0.068, 0.25], ["Se", "8f", 0, 0.3674, 0.0626]], "relaxed_in": "r²SCAN+rVV10", "starting_structure": "a calculated one from the Alexandria database"}, "ground_state": {"method": "r²SCAN+rVV10", "program": "dft", "energy_above_hull_meV_per_atom": 84, "magnetic_order": "antiferromagnetic"}, "notes_on_the_results": {"notes": ["Because of the f moments of Np, none of the figures below is given as a value.", "In this calculation it is an insulator, with a gap of 0.41 eV. That is judged on a k-mesh, between whose points so narrow a gap may close. Its spins are Np 3.02 μB, with what they induce around them. Spin–orbit coupling is left out, and the functional describes the f moments of Np badly, so what follows may be far from the truth.", "The chief couplings in meV, each with the first atom's number of such neighbours and how their spins lie: Np–Np +0.25 (2 at 4.05 Å, opposed), +3.61 (2 at 5.30 Å, parallel), +0.42 (4 at 6.67 Å, opposed), −0.24 (4 at 7.34 Å, half opposed), +0.13 (4 at 9.31 Å, half opposed), −0.30 (4 at 9.68 Å, parallel). They are chosen by strength, number and nearness, and the strongest left out is Np–Np −0.21 (2 at 10.59 Å, parallel).", "All of one atom's couplings add up to: Np +4.14 meV. In such a sum each counts as positive where it favours this order. The model fades them out between 7 and 14 Å, and each sum is of the faded ones, though the chief couplings are given whole. In the model, parallel spins lie 1.6 meV per spin below this order, with the structure held.", "Cooled in UppASD, the model ends in a spiral or canted state, 2.8 meV per spin below this order. That gain is 57.0% of the cooled state's energy. In that state the Np–Np pairs at 6.67 Å that are opposed in this order have a mean cosine of +0.81, and the Np–Np pairs at 7.34 Å that are parallel in this order have a mean cosine of −0.96.", "In a classical Monte Carlo (UppASD) the cooled state orders at 19 K, against 37 K in mean field. That state isn't the collinear order that was calculated. Couplings from small turns may not hold so far from the calculated order, so they suggest only that turning some spins would lower it. The Curie–Weiss temperature is +29 K for these classical spins.", "In our tests this response put near neighbours' couplings up to about 4 meV too far in favour of the order that it started from. With couplings as weak as these, that can decide whether the order is stable, and raise its temperature and its magnons' energies and speeds.", "The remaining notes are on the crystal's structure and ground state.", "The ground state's band edges weren't searched for again with spin–orbit coupling, so its gap with that may be too wide."]}, "run_times": {"this_property": ["r²SCAN single point (24 atoms, 36 k-points, spin-polarised, light settings): 92 s on 16 vCPUs (Intel Xeon).", "r²SCAN single point with exchange couplings (24 atoms, 48 k-points, spin-polarised): 21 min on 32 vCPUs (Intel Xeon).", "UppASD, classical Heisenberg Monte Carlo temperature scan with the model's ground state (4 spins and 148 couplings per cell, supercells of some thousands of spins): 26 s on 16 vCPUs (Intel Xeon).", "Together these used 11 vCPU-hours."]}}